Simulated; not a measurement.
{"formula": "Ge0.867Pt0.133Te", "space_group": "R3m", "property": "random alloy", "of": {"alloy": "Ge1-xPtxTe", "x": 0.133}, "method": {"name": "r²SCAN+rVV10 on a special quasirandom cell of 60 atoms, at 0 K and without the entropy of mixing", "program": "Our DFT code, and icet 4.0 for the arrangement", "known_error": "We have no test on such alloys, and in our tests on eight alloys of two metals, the mixing energy missed the measured or fitted one by 17 meV per atom on average, and by 48 in Cu–Au."}, "notes": ["The cell holds only 4 Pt atoms, so it is a rough stand-in for a random alloy.", "The distances are means over each shared site's 6 nearest atoms.", "The formation energy is relative to diamond Ge, fcc Pt and trigonal Te."], "caution": "Some of these results are doubtful; see the notes after them.", "values": {"mixing_energy_meV_per_atom": 38.1, "interaction_parameter_eV_per_shared_site": 0.66, "formation_energy_eV_per_atom": -0.028, "density_g_per_cm3": 7.05, "volume_Å3_per_atom": 25.5, "volume_above_vegards_law_percent": -3.0, "mean_nearest_neighbour_distances_Å": {"Ge–Te": 2.97, "Pt–Te": 2.82}}, "structure": {"cell": {"a": 4.12, "c": 10.406}, "sites": [[{"Ge": 0.867, "Pt": 0.133}, "3a", 0, 0, 0], ["Te", "3a", 0, 0, 0.481]], "relaxed_in": "r²SCAN+rVV10", "starting_structure": "one between the relaxed GeTe and PtTe, both begun in the structure of GeTe, which is a calculated one from the Materials Project"}, "ground_state": {"method": "r²SCAN+rVV10", "program": "our DFT code", "energy_above_hull_meV_per_atom": 124}, "repeats": [{"of": "a random alloy's supercell", "report": ["VASP and our DFT code each calculated the alloy's cell and its end members' again in r²SCAN+rVV10, with the atoms held. The cell had fewer k-points than for its values, whose error the two codes share.", "VASP's mixing energy is 0.5 meV per atom lower, and its forces on the cell differ by up to 0.02 eV/Å."], "run_times": {"this_calculation": ["Our DFT code, r²SCAN+rVV10 single point (60 atoms, 36 k-points): 3.2 min on 16 vCPUs (Intel Xeon).", "Our DFT code, r²SCAN+rVV10 single point (2 atoms, 17×17×17 k-mesh): 15 s on 4 vCPUs (Intel Xeon).", "Our DFT code, r²SCAN+rVV10 single point (2 atoms, 9×9×9 k-mesh): 7 s on 4 vCPUs (AMD EPYC)."]}}], "notes_on_the_results": {"notes": ["Those differ slightly, which adds to the error of any difference between the runs, and can by itself fail a check.", "The cell has no gap in r²SCAN+rVV10, so HSE06 wasn't run.", "Among measured and predicted phases the hull is of GeTe (R-3m), PtGeTe (Pbca) and Te, and lies 86 meV per atom below the end members in this structure, from which the mixing energy is taken.", "The mixing energy takes the end members on their usual meshes, and would be 37.1 meV per atom with them on the cell's own k-points. In our tests on small cells of metals, the k-points left errors of up to 4 meV per atom in the mixing energy.", "Neither end member was found to have moments, and the cell was calculated without spin. Another cell, which was started with parallel spins on Pt, gave a mixing energy of 38.2 meV per atom, at x = 0.133.", "The structure is the supercell's average, in GeTe's symmetry, and the atoms lie up to 0.29 Å from its sites. A learned potential took the relaxation's first steps, and DFT finished it."]}, "run_times": {"this_property": ["Our DFT code, r²SCAN+rVV10 single point, 3 runs (2 atoms): from 4 s (196 k-points, spin-polarised) to 39 s (1,920 k-points) on 4 vCPUs, summing to 48 s.", "Our DFT code, r²SCAN+rVV10 relaxation, 2 runs (2 atoms): 7 s (7×7×7 k-mesh, 8 steps) and 7 s (9×9×9 k-mesh, 6 steps) on 4 vCPUs (Intel Xeon 6975P-C).", "Our DFT code, r²SCAN+rVV10 single point with band energies, 3 runs (2 atoms, 432 k-points): from 7 s (bands at 11 k-points) to 11 s (bands at 249 k-points) on 4 vCPUs, summing to 26 s.", "Our DFT code, r²SCAN+rVV10+SOC single point with band energies (2 atoms, 6×6×6 k-mesh, bands at 10 k-points): 8 s on 4 vCPUs (Intel Xeon Platinum 8259CL).", "The learned potential PET-MAD, first guess at the structure, which DFT may not use (2 atoms): 9 s on 4 vCPUs (AMD EPYC).", "Our DFT code, r²SCAN+rVV10 single point, 6 runs (2 atoms): from 5 s (6×6×6 k-mesh, spin-polarised) to 26 s (1,920 k-points) on 4 vCPUs (Intel Xeon), summing to 59 s.", "Our DFT code, r²SCAN+rVV10 single point, 2 runs (60 atoms, 64 k-points): 3.8 to 4.9 min each on 16 vCPUs (Intel Xeon).", "Our DFT code, r²SCAN+rVV10 relaxation, 4 runs (2 atoms): from 9 s (1,024 k-points, 3 steps) to 17 s (13×13×13 k-mesh, 4 steps) on 4 vCPUs (Intel Xeon), summing to 52 s.", "Our DFT code, r²SCAN+rVV10 relaxation, 2 runs: 7 s (2 atoms, 17×17×17 k-mesh, 4 steps) and 5.0 min (60 atoms, 36 k-points, 7 steps) on 16 vCPUs.", "Our DFT code, r²SCAN+rVV10 single point with band energies (2 atoms, 1,024 k-points, bands at 505 k-points): 10 s on 4 vCPUs (Intel Xeon).", "The learned potential PET-OMat, relaxations of the shaken end members, with the choice of their supercell (60 atoms): 16 s on 4 vCPUs (Intel Xeon).", "icet and the learned potential PET-OMat, search for a special quasirandom structure, and its relaxation to start DFT from (60 atoms): 32 s on 4 vCPUs (Intel Xeon).", "Our DFT code, r²SCAN+rVV10 relaxation, unconverged (60 atoms, 36 k-points, spin-polarised, 6 steps): 3.9 h on 16 vCPUs (Intel Xeon).", "Our DFT code, r²SCAN+rVV10 relaxation, 2 runs (60 atoms, 36 k-points, spin-polarised, 5 steps): 3.7 to 4.3 h each on 16 vCPUs (Intel Xeon).", "Together these used 196 vCPU-hours.", "Of these, the runs added for a random alloy's supercell (methods run: r²SCAN+rVV10, a learned potential) used 196 vCPU-hours.", "A calculation may also rest on runs that weren't added for it.", "Its runs, timed or not, include those on its pure end members."]}}